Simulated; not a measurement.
{"formula": "BeSiN2", "space_group": "Pna2_1", "property": "piezoelectric response", "method": {"name": "r²SCAN, from the Berry phases and stresses of strained cells, the Born charges and the vibrations at Γ, at 0 K", "program": "dft", "known_error": "In our tests of r²SCAN on three crystals like wurtzite, d₃₃ was 2 to 20% from the measured one, and a soft crystal's coefficients, or those whose electrons' and atoms' parts largely cancel, can be much further off."}, "notes": ["The coefficients are the independent ones of one domain, in Voigt's notation, with x along a and y in the plane of a and b. e is for a held strain, and d for a free crystal.", "The remaining notes are on the crystal's structure and ground state.", "The gap in r²SCAN is typically 20 to 30% too narrow, by our tests."], "caution": "Some of these results are doubtful; see the notes after them.", "values": {"largest_longitudinal_e_C_per_m2": 0.39, "largest_longitudinal_d_pC_per_N": 0.8, "largest_shear_d_pC_per_N": 0.9, "size_of_hydrostatic_d_pC_per_N": 0.1, "largest_longitudinal_g_mV_m_per_N": 10.1, "largest_thickness_coupling_k2_percent": 0.3, "largest_shear_thickness_coupling_k2_percent": 0.2, "largest_clamped_film_e31f_C_per_m2": 0.21, "largest_harvesting_figure_GPa": 0.6, "e_C_per_m2": {"e15": 0.0, "e24": 0.0, "e31": -0.15, "e32": -0.16, "e33": 0.39}, "d_pC_per_N": {"d15": 0.0, "d24": 0.0, "d31": -0.3, "d32": -0.4, "d33": 0.8}, "elastic_constants_GPa": {"C11": 528, "C12": 125, "C13": 79.6, "C22": 490, "C23": 78.7, "C33": 543, "C44": 168, "C55": 160, "C66": 195}}, "structure": {"cell": {"a": 4.971, "b": 5.741, "c": 4.673}, "sites": [["Be", "4a", 0.083, 0.1252, 0], ["Si", "4a", 0.0851, 0.625, -0.0003], ["N", "4a", 0.0847, 0.1281, 0.3795], ["N", "4a", 0.079, 0.6221, 0.374]], "relaxed_in": "r²SCAN", "starting_structure": "a measured one from the Crystallography Open Database"}, "ground_state": {"method": "r²SCAN", "program": "dft", "energy_above_hull_meV_per_atom": 0, "magnetic_order": "none"}, "notes_on_the_results": {"notes": ["The longitudinal e is largest in size along c, at +0.39 C/m². Of that, −0.69 comes from the electrons with the atoms held, and +1.08 from the atoms' shifts.", "A plate's most nearly longitudinal thickness vibration has a coupling k² of up to 0.3%, with the plate's normal along c. Along it, the static permittivity with the cell held is 9.1, and the stiffness against stretching is 543 GPa. A shear thickness vibration's k² is up to 0.2%, with the normal along (x, y, z) = (0.00, 0.63, 0.77).", "In a film that its substrate holds in the plane, the transverse coefficient e₃₁,f, which is the charge on its faces for a stretch in the plane, is up to 0.21 C/m² in size, with the film's normal along c. The harvesting figure e₃₁,f²/ε is up to 0.6 GPa, with the normal along c, where the film's relative permittivity is 9.1.", "In size, the largest longitudinal d is 0.8 pC/N, along c. The largest voltage coefficient g of a plate with electrodes on its faces, which is d over the free crystal's permittivity, both along its normal, is 10.1 mV m/N, along c. The largest shear coefficient of any cut is 0.9 pC/N in size, with the field along (x, y, z) = (0.00, 0.58, 0.81), and the shear in a plane that contains the field. The hydrostatic coefficient, which is the polarisation that an equal pressure on all sides gives, is 0.1 pC/N in size. For a field along the polar axis, in whichever sense gives the larger result, the least of the three principal strain coefficients is −0.4 pC/N. That is no further from zero than its error of 0.8 pC/N, so its sign isn't settled."]}, "run_times": {"this_property": ["r²SCAN DFPT Γ-point phonons, permittivity and Born charges with their ground state (16 atoms, 72 k-points, 288-point k-mesh for the field's response in a reduced basis): 1.9 min on 16 vCPUs (AMD EPYC).", "r²SCAN single point with Berry-phase polarisation, 7 runs (16 atoms, 150 k-points): 13 to 64 s each on 4 vCPUs, summing to 5.6 min.", "Together these used 52 vCPU-minutes."]}}